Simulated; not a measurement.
{"formula": "AgAuP3", "space_group": "C2/m", "property": "band gap under pressure", "method": {"name": "r²SCAN, from cells of slightly less and more volume with the shape and atoms relaxed, at 0 K", "program": "dft", "known_error": "In our tests of r²SCAN on nine mostly stiff crystals without moments, the gap's dE/d ln V was on average 1.0 eV from the measured one and its dE/dP 7 meV per GPa, though a soft crystal's error per GPa can be many times that."}, "notes": ["The slopes leave out spin–orbit coupling, which can change them."], "caution": "The crystal's structure or ground state is in some doubt; see the notes after the results.", "values": {"gap_slope_with_pressure_meV_per_GPa": -50.9, "gap_slope_with_log_volume_eV": 3.8, "least_direct_gap_slope_with_log_volume_eV": 3.44, "hydrostatic_bulk_modulus_GPa": 74.6}, "structure": {"cell": {"a": 5.829, "b": 14.81, "c": 4.727, "beta": 106.85}, "sites": [["Ag", "4e", 0.25, 0.25, 0], ["Au", "4h", 0, 0.1096, 0.5], ["P", "4i", 0.3171, 0, 0.0335], ["P", "8j", 0.1671, 0.3802, 0.681]], "relaxed_in": "r²SCAN", "starting_structure": "a calculated one, made by putting other elements into a structure from the Materials Project or the Crystallography Open Database and relaxing it with the learned potential PET-OMat"}, "ground_state": {"method": "r²SCAN", "program": "dft", "energy_above_hull_meV_per_atom": 7, "band_gap_eV": 0.22, "band_gap_with_spin_orbit_eV": 0.19, "magnetic_order": "none"}, "notes_on_the_results": {"notes": ["With 1% less and more volume (steps of 0.01 in ln V), and the shape and atoms relaxed, the pressure changes by +0.76 and −0.73 GPa, which is a bulk modulus of 74.6 GPa. Each 1% of volume changes a by 0.23%, b by 0.17% and c by 0.46%, and the angles too.", "The r²SCAN gap changes by −37 meV when squeezed and by +39 meV when stretched, so dE/d ln V is 3.80 eV and dE/dP is −50.9 meV per GPa.", "The least direct gap changes by −34 meV when squeezed and by +35 meV when stretched, so its dE/d ln V is 3.44 eV and its dE/dP is −46.1 meV per GPa.", "The remaining notes are on the crystal's structure and ground state.", "The crystal lies 7 meV per atom above another structure of this formula, one from our own calculations in space group C2/m too but with its atoms arranged differently.", "In r²SCAN, a gap as narrow as this crystal's is often half the real one, or less."]}, "run_times": {"this_property": ["r²SCAN relaxation in a fixed cell, 7 runs (10 atoms, 240 k-points): from 10 s (1 step) to 24 s (5 steps) on 16 vCPUs (AMD EPYC), summing to 2.0 min.", "r²SCAN single point with band energies, 3 runs (10 atoms, 135 k-points): from 10 s (bands at 212 k-points) to 14 s (bands at 203 k-points) on 16 vCPUs (AMD EPYC), summing to 36 s.", "Together these used 41 vCPU-minutes."]}}